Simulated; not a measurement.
{"series": "N in place of the X (X is the site's own atom), at the dangling bond that H109 leaves in a stack of SiO₂ on relaxed Si₀.₇₅Ge₀.₂₅(001), and in stacks of the same bonding, by the channel's share of Ge", "what_changes": "the channel's share of Ge", "about": "These values are gathered from the members' own records, and the series may have further members that aren't given here. A pair of members is compared in the methods that have both. The methods disagree on it if two put it in opposite orders, each by more than any stated margin, and it's otherwise too close to tell if one is within that margin. Signs are counted likewise. A percentage is null where the mean size is within the margin. Agreement between methods doesn't show that they're right.", "quantities": [{"quantity": "the energy that passivation takes up, in eV, with atoms exchanged with their elements and the Fermi level at mid-gap in the material that each member names", "methods_and_checks": [{"for": ["25%: a dangling bond on Ge, backed by three Si, with Si₀.₇₅Ge₀.₂₅"], "about": "Plane-wave PAW DFT, with waves that fade out about a cutoff of 510 eV and end at 561, the one k-point (¼, ¼, ¼) and 0.01 eV of Gaussian smearing. The meta-GGA r²SCAN and the screened hybrid HSE06 each relaxed all the atoms, at a fixed lattice. The learned potential PET-MAD proposed the forms. Each defect is in its lowest held charge, and a group such as OH is whole unless a note says otherwise. A layer's band edges are calculated apart, in the same functional on a k-mesh, and lined up by the potential at its inner atoms. They are the bulk material's, and lack a thin layer's confinement, though a monolayer's are those of the lone sheet. A crystal's have r²SCAN's shift from spin–orbit coupling, which nothing else has, and a glass's lie in the tails of its bands. Against 10 measured activation energies of H₂'s reaction with dangling bonds and of the H's loss, with zero-point terms, HSE06 was 0.35 eV off on average (16% of their size). That missed our marks, but beat predicting no change between like cases. The others' mean misses were: HISS 0.36 eV (17%), r²SCAN 0.39 eV (18%). At the Si and Ge of a channel, its barriers counted from H₂ in the gas were on average 0.33 eV too low (21%), and its energies to free an H atom 0.48 eV too high (18%). Some of the measured barriers count from H₂ dissolved in the oxide, which could move that first error by 0.1 eV (6%) either way. Those are all in Si, SiGe, SiC or SiO₂, and no other material's, passivant's or step's energy was checked. r²SCAN's anharmonic X–H stretches were on average 2.6% from 12 measured ones, some of them on free surfaces. That failed our check, as it did no better between like cases than predicting no change. Against 10 measured levels of dangling bonds at Si and SiC under SiO₂, HSE06 was 0.58 eV off on average (28% of the gap). That failed our check, as it did no better between like cases than predicting no change. On Si its +1/0 levels were on average 0.31 eV too low (28%), and its 0/−1 levels 0.13 eV too high (12%). On SiC those of a C adatom over a second-layer C, which may not be the measured centre, were 2.01 eV too high (62%). Against 46 measured levels of main-group defects in bulk crystals, placed in the middle of such stacks' channels, HSE06 gave a value for 43, and was 0.13 eV off on average (7% of the gap). That missed our marks, but beat predicting no change between like cases. Against 24 measured levels of transition metals placed likewise, HSE06 was 0.18 eV off on average (13% of the gap). That passed our check. Against 9 measured levels in insulators, which are less surely assigned, HSE06 gave a value for 7, and was 0.54 eV off on average (8% of the insulator's calculated gap), mostly too low. That missed our marks, but beat predicting no change between like cases. Against 36 measured valence offsets at insulators, HSE06 was 0.73 eV off on average (36% of their size), mostly too low. That missed our marks, but beat predicting no change between like cases. HSE06's isotropic hyperfine couplings were a median of 22% from 9 measured ones. That missed our marks, but beat predicting no change between like cases. On SiO₂ on relaxed Si₀.₇₅Ge₀.₂₅(001): The alloy's order has two planes of pure Si and two of half Ge in turn, which a trend with depth will follow."}, {"for": ["50%: a dangling bond on Ge, backed by two Si and one Ge, with Si₀.₅Ge₀.₅"], "about": "Plane-wave PAW DFT, with waves that fade out about a cutoff of 510 eV and end at 561, the one k-point (¼, ¼, ¼) and 0.01 eV of Gaussian smearing. The meta-GGA r²SCAN and the screened hybrid HSE06 each relaxed all the atoms, at a fixed lattice. The learned potential PET-MAD proposed the forms. Each defect is in its lowest held charge, and a group such as OH is whole unless a note says otherwise. A layer's band edges are calculated apart, in the same functional on a k-mesh, and lined up by the potential at its inner atoms. They are the bulk material's, and lack a thin layer's confinement, though a monolayer's are those of the lone sheet. A crystal's have r²SCAN's shift from spin–orbit coupling, which nothing else has, and a glass's lie in the tails of its bands. Against 10 measured activation energies of H₂'s reaction with dangling bonds and of the H's loss, with zero-point terms, HSE06 was 0.35 eV off on average (16% of their size). That missed our marks, but beat predicting no change between like cases. The others' mean misses were: HISS 0.36 eV (17%), r²SCAN 0.39 eV (18%). At the Si and Ge of a channel, its barriers counted from H₂ in the gas were on average 0.33 eV too low (21%), and its energies to free an H atom 0.48 eV too high (18%). Some of the measured barriers count from H₂ dissolved in the oxide, which could move that first error by 0.1 eV (6%) either way. Those are all in Si, SiGe, SiC or SiO₂, and no other material's, passivant's or step's energy was checked. r²SCAN's anharmonic X–H stretches were on average 2.6% from 12 measured ones, some of them on free surfaces. That failed our check, as it did no better between like cases than predicting no change. Against 10 measured levels of dangling bonds at Si and SiC under SiO₂, HSE06 was 0.58 eV off on average (28% of the gap). That failed our check, as it did no better between like cases than predicting no change. On Si its +1/0 levels were on average 0.31 eV too low (28%), and its 0/−1 levels 0.13 eV too high (12%). On SiC those of a C adatom over a second-layer C, which may not be the measured centre, were 2.01 eV too high (62%). Against 46 measured levels of main-group defects in bulk crystals, placed in the middle of such stacks' channels, HSE06 gave a value for 43, and was 0.13 eV off on average (7% of the gap). That missed our marks, but beat predicting no change between like cases. Against 24 measured levels of transition metals placed likewise, HSE06 was 0.18 eV off on average (13% of the gap). That passed our check. Against 9 measured levels in insulators, which are less surely assigned, HSE06 gave a value for 7, and was 0.54 eV off on average (8% of the insulator's calculated gap), mostly too low. That missed our marks, but beat predicting no change between like cases. Against 36 measured valence offsets at insulators, HSE06 was 0.73 eV off on average (36% of their size), mostly too low. That missed our marks, but beat predicting no change between like cases. HSE06's isotropic hyperfine couplings were a median of 22% from 9 measured ones. That missed our marks, but beat predicting no change between like cases. For SiO₂ on relaxed Si₀.₅Ge₀.₅(001), the HSE06 barrier for electrons from Si₀.₅Ge₀.₅ into amorphous SiO₂, as a mean over its interfaces, is 0.82 eV (27%) under one laboratory's measurement. "}, {"for": ["75%: a dangling bond on Ge, backed by two Ge and one Si, with Si₀.₂₅Ge₀.₇₅"], "about": "Plane-wave PAW DFT, with waves that fade out about a cutoff of 510 eV and end at 561, the one k-point (¼, ¼, ¼) and 0.01 eV of Gaussian smearing. The meta-GGA r²SCAN and the screened hybrid HSE06 each relaxed all the atoms, at a fixed lattice. The learned potential PET-MAD proposed the forms. Each defect is in its lowest held charge, and a group such as OH is whole unless a note says otherwise. A layer's band edges are calculated apart, in the same functional on a k-mesh, and lined up by the potential at its inner atoms. They are the bulk material's, and lack a thin layer's confinement, though a monolayer's are those of the lone sheet. A crystal's have r²SCAN's shift from spin–orbit coupling, which nothing else has, and a glass's lie in the tails of its bands. Against 10 measured activation energies of H₂'s reaction with dangling bonds and of the H's loss, with zero-point terms, HSE06 was 0.35 eV off on average (16% of their size). That missed our marks, but beat predicting no change between like cases. The others' mean misses were: HISS 0.36 eV (17%), r²SCAN 0.39 eV (18%). At the Si and Ge of a channel, its barriers counted from H₂ in the gas were on average 0.33 eV too low (21%), and its energies to free an H atom 0.48 eV too high (18%). Some of the measured barriers count from H₂ dissolved in the oxide, which could move that first error by 0.1 eV (6%) either way. Those are all in Si, SiGe, SiC or SiO₂, and no other material's, passivant's or step's energy was checked. r²SCAN's anharmonic X–H stretches were on average 2.6% from 12 measured ones, some of them on free surfaces. That failed our check, as it did no better between like cases than predicting no change. Against 10 measured levels of dangling bonds at Si and SiC under SiO₂, HSE06 was 0.58 eV off on average (28% of the gap). That failed our check, as it did no better between like cases than predicting no change. On Si its +1/0 levels were on average 0.31 eV too low (28%), and its 0/−1 levels 0.13 eV too high (12%). On SiC those of a C adatom over a second-layer C, which may not be the measured centre, were 2.01 eV too high (62%). Against 46 measured levels of main-group defects in bulk crystals, placed in the middle of such stacks' channels, HSE06 gave a value for 43, and was 0.13 eV off on average (7% of the gap). That missed our marks, but beat predicting no change between like cases. Against 24 measured levels of transition metals placed likewise, HSE06 was 0.18 eV off on average (13% of the gap). That passed our check. Against 9 measured levels in insulators, which are less surely assigned, HSE06 gave a value for 7, and was 0.54 eV off on average (8% of the insulator's calculated gap), mostly too low. That missed our marks, but beat predicting no change between like cases. Against 36 measured valence offsets at insulators, HSE06 was 0.73 eV off on average (36% of their size), mostly too low. That missed our marks, but beat predicting no change between like cases. HSE06's isotropic hyperfine couplings were a median of 22% from 9 measured ones. That missed our marks, but beat predicting no change between like cases. For SiO₂ on relaxed Si₀.₂₅Ge₀.₇₅(001), the HSE06 barrier for electrons from Si₀.₂₅Ge₀.₇₅ into amorphous SiO₂, as a mean over its interfaces, is 0.81 eV (26%) under one laboratory's measurement. On SiO₂ on relaxed Si₀.₂₅Ge₀.₇₅(001): The alloy's order has two planes of pure Ge and two of half Ge in turn, which a trend with depth will follow."}], "members": [{"member": "25%: a dangling bond on Ge, backed by three Si, with Si₀.₇₅Ge₀.₂₅", "note": "At mid-gap HSE06 has the charge −1 when bare, and 0 with the passivant.", "HSE06": -1.09, "HISS": -1.26, "r²SCAN": -1.09}, {"member": "50%: a dangling bond on Ge, backed by two Si and one Ge, with Si₀.₅Ge₀.₅", "note": "At mid-gap HSE06 has the charge −1 when bare, and 0 with the passivant.", "HSE06": -0.58, "HISS": -0.7, "r²SCAN": -0.6}, {"member": "75%: a dangling bond on Ge, backed by two Ge and one Si, with Si₀.₂₅Ge₀.₇₅", "note": "At mid-gap HSE06 has the charge −1 when bare, and 0 with the passivant. With the passivant: In HSE06's charge −1 the unpaired carrier is diffuse, with 54% of its spin near the defect and at most 13% on any atom, and the level 0/−1 lies near or past a band edge. So that may be a shallow state which this small cell confines, and whose depth it can't give.", "HSE06": -0.02, "HISS": -0.07, "r²SCAN": -0.05}], "agreement": {"margin": 0.05, "all methods": {"on_each_member's_sign": {"agree": 2, "disagree": 0, "too_close_to_tell": 1}, "on_each_pair's_order": {"agree": 3, "disagree": 0}}, "HISS against HSE06": {"on_each_member's_sign": {"agree": 2, "disagree": 0, "too_close_to_tell": 1}, "on_each_pair's_order": {"agree": 3, "disagree": 0}, "mean_difference": -0.113, "mean_absolute_difference_as_percent_of_the_mean_size": 20.1, "mean_absolute_difference_in_changes_between_members_as_percent_of_their_mean_size": 11.2}, "r²SCAN against HSE06": {"on_each_member's_sign": {"agree": 2, "disagree": 0, "too_close_to_tell": 1}, "on_each_pair's_order": {"agree": 3, "disagree": 0}, "mean_difference": -0.0167, "mean_absolute_difference_as_percent_of_the_mean_size": 3.0, "mean_absolute_difference_in_changes_between_members_as_percent_of_their_mean_size": 2.8}}}, {"quantity": "the level 0/−1 with the passivant, in eV over the valence edge of the material that each member names", "methods_and_checks": [{"for": ["25%: a dangling bond on Ge, backed by three Si, with Si₀.₇₅Ge₀.₂₅"], "about": "Plane-wave PAW DFT, with waves that fade out about a cutoff of 510 eV and end at 561, the one k-point (¼, ¼, ¼) and 0.01 eV of Gaussian smearing. The meta-GGA r²SCAN and the screened hybrid HSE06 each relaxed all the atoms, at a fixed lattice. The learned potential PET-MAD proposed the forms. Each defect is in its lowest held charge, and a group such as OH is whole unless a note says otherwise. A layer's band edges are calculated apart, in the same functional on a k-mesh, and lined up by the potential at its inner atoms. They are the bulk material's, and lack a thin layer's confinement, though a monolayer's are those of the lone sheet. A crystal's have r²SCAN's shift from spin–orbit coupling, which nothing else has, and a glass's lie in the tails of its bands. Against 10 measured activation energies of H₂'s reaction with dangling bonds and of the H's loss, with zero-point terms, HSE06 was 0.35 eV off on average (16% of their size). That missed our marks, but beat predicting no change between like cases. The others' mean misses were: HISS 0.36 eV (17%), r²SCAN 0.39 eV (18%). At the Si and Ge of a channel, its barriers counted from H₂ in the gas were on average 0.33 eV too low (21%), and its energies to free an H atom 0.48 eV too high (18%). Some of the measured barriers count from H₂ dissolved in the oxide, which could move that first error by 0.1 eV (6%) either way. Those are all in Si, SiGe, SiC or SiO₂, and no other material's, passivant's or step's energy was checked. r²SCAN's anharmonic X–H stretches were on average 2.6% from 12 measured ones, some of them on free surfaces. That failed our check, as it did no better between like cases than predicting no change. Against 10 measured levels of dangling bonds at Si and SiC under SiO₂, HSE06 was 0.58 eV off on average (28% of the gap). That failed our check, as it did no better between like cases than predicting no change. On Si its +1/0 levels were on average 0.31 eV too low (28%), and its 0/−1 levels 0.13 eV too high (12%). On SiC those of a C adatom over a second-layer C, which may not be the measured centre, were 2.01 eV too high (62%). Against 46 measured levels of main-group defects in bulk crystals, placed in the middle of such stacks' channels, HSE06 gave a value for 43, and was 0.13 eV off on average (7% of the gap). That missed our marks, but beat predicting no change between like cases. Against 24 measured levels of transition metals placed likewise, HSE06 was 0.18 eV off on average (13% of the gap). That passed our check. Against 9 measured levels in insulators, which are less surely assigned, HSE06 gave a value for 7, and was 0.54 eV off on average (8% of the insulator's calculated gap), mostly too low. That missed our marks, but beat predicting no change between like cases. Against 36 measured valence offsets at insulators, HSE06 was 0.73 eV off on average (36% of their size), mostly too low. That missed our marks, but beat predicting no change between like cases. HSE06's isotropic hyperfine couplings were a median of 22% from 9 measured ones. That missed our marks, but beat predicting no change between like cases. On SiO₂ on relaxed Si₀.₇₅Ge₀.₂₅(001): The alloy's order has two planes of pure Si and two of half Ge in turn, which a trend with depth will follow."}, {"for": ["50%: a dangling bond on Ge, backed by two Si and one Ge, with Si₀.₅Ge₀.₅"], "about": "Plane-wave PAW DFT, with waves that fade out about a cutoff of 510 eV and end at 561, the one k-point (¼, ¼, ¼) and 0.01 eV of Gaussian smearing. The meta-GGA r²SCAN and the screened hybrid HSE06 each relaxed all the atoms, at a fixed lattice. The learned potential PET-MAD proposed the forms. Each defect is in its lowest held charge, and a group such as OH is whole unless a note says otherwise. A layer's band edges are calculated apart, in the same functional on a k-mesh, and lined up by the potential at its inner atoms. They are the bulk material's, and lack a thin layer's confinement, though a monolayer's are those of the lone sheet. A crystal's have r²SCAN's shift from spin–orbit coupling, which nothing else has, and a glass's lie in the tails of its bands. Against 10 measured activation energies of H₂'s reaction with dangling bonds and of the H's loss, with zero-point terms, HSE06 was 0.35 eV off on average (16% of their size). That missed our marks, but beat predicting no change between like cases. The others' mean misses were: HISS 0.36 eV (17%), r²SCAN 0.39 eV (18%). At the Si and Ge of a channel, its barriers counted from H₂ in the gas were on average 0.33 eV too low (21%), and its energies to free an H atom 0.48 eV too high (18%). Some of the measured barriers count from H₂ dissolved in the oxide, which could move that first error by 0.1 eV (6%) either way. Those are all in Si, SiGe, SiC or SiO₂, and no other material's, passivant's or step's energy was checked. r²SCAN's anharmonic X–H stretches were on average 2.6% from 12 measured ones, some of them on free surfaces. That failed our check, as it did no better between like cases than predicting no change. Against 10 measured levels of dangling bonds at Si and SiC under SiO₂, HSE06 was 0.58 eV off on average (28% of the gap). That failed our check, as it did no better between like cases than predicting no change. On Si its +1/0 levels were on average 0.31 eV too low (28%), and its 0/−1 levels 0.13 eV too high (12%). On SiC those of a C adatom over a second-layer C, which may not be the measured centre, were 2.01 eV too high (62%). Against 46 measured levels of main-group defects in bulk crystals, placed in the middle of such stacks' channels, HSE06 gave a value for 43, and was 0.13 eV off on average (7% of the gap). That missed our marks, but beat predicting no change between like cases. Against 24 measured levels of transition metals placed likewise, HSE06 was 0.18 eV off on average (13% of the gap). That passed our check. Against 9 measured levels in insulators, which are less surely assigned, HSE06 gave a value for 7, and was 0.54 eV off on average (8% of the insulator's calculated gap), mostly too low. That missed our marks, but beat predicting no change between like cases. Against 36 measured valence offsets at insulators, HSE06 was 0.73 eV off on average (36% of their size), mostly too low. That missed our marks, but beat predicting no change between like cases. HSE06's isotropic hyperfine couplings were a median of 22% from 9 measured ones. That missed our marks, but beat predicting no change between like cases. For SiO₂ on relaxed Si₀.₅Ge₀.₅(001), the HSE06 barrier for electrons from Si₀.₅Ge₀.₅ into amorphous SiO₂, as a mean over its interfaces, is 0.82 eV (27%) under one laboratory's measurement. "}, {"for": ["75%: a dangling bond on Ge, backed by two Ge and one Si, with Si₀.₂₅Ge₀.₇₅"], "about": "Plane-wave PAW DFT, with waves that fade out about a cutoff of 510 eV and end at 561, the one k-point (¼, ¼, ¼) and 0.01 eV of Gaussian smearing. The meta-GGA r²SCAN and the screened hybrid HSE06 each relaxed all the atoms, at a fixed lattice. The learned potential PET-MAD proposed the forms. Each defect is in its lowest held charge, and a group such as OH is whole unless a note says otherwise. A layer's band edges are calculated apart, in the same functional on a k-mesh, and lined up by the potential at its inner atoms. They are the bulk material's, and lack a thin layer's confinement, though a monolayer's are those of the lone sheet. A crystal's have r²SCAN's shift from spin–orbit coupling, which nothing else has, and a glass's lie in the tails of its bands. Against 10 measured activation energies of H₂'s reaction with dangling bonds and of the H's loss, with zero-point terms, HSE06 was 0.35 eV off on average (16% of their size). That missed our marks, but beat predicting no change between like cases. The others' mean misses were: HISS 0.36 eV (17%), r²SCAN 0.39 eV (18%). At the Si and Ge of a channel, its barriers counted from H₂ in the gas were on average 0.33 eV too low (21%), and its energies to free an H atom 0.48 eV too high (18%). Some of the measured barriers count from H₂ dissolved in the oxide, which could move that first error by 0.1 eV (6%) either way. Those are all in Si, SiGe, SiC or SiO₂, and no other material's, passivant's or step's energy was checked. r²SCAN's anharmonic X–H stretches were on average 2.6% from 12 measured ones, some of them on free surfaces. That failed our check, as it did no better between like cases than predicting no change. Against 10 measured levels of dangling bonds at Si and SiC under SiO₂, HSE06 was 0.58 eV off on average (28% of the gap). That failed our check, as it did no better between like cases than predicting no change. On Si its +1/0 levels were on average 0.31 eV too low (28%), and its 0/−1 levels 0.13 eV too high (12%). On SiC those of a C adatom over a second-layer C, which may not be the measured centre, were 2.01 eV too high (62%). Against 46 measured levels of main-group defects in bulk crystals, placed in the middle of such stacks' channels, HSE06 gave a value for 43, and was 0.13 eV off on average (7% of the gap). That missed our marks, but beat predicting no change between like cases. Against 24 measured levels of transition metals placed likewise, HSE06 was 0.18 eV off on average (13% of the gap). That passed our check. Against 9 measured levels in insulators, which are less surely assigned, HSE06 gave a value for 7, and was 0.54 eV off on average (8% of the insulator's calculated gap), mostly too low. That missed our marks, but beat predicting no change between like cases. Against 36 measured valence offsets at insulators, HSE06 was 0.73 eV off on average (36% of their size), mostly too low. That missed our marks, but beat predicting no change between like cases. HSE06's isotropic hyperfine couplings were a median of 22% from 9 measured ones. That missed our marks, but beat predicting no change between like cases. For SiO₂ on relaxed Si₀.₂₅Ge₀.₇₅(001), the HSE06 barrier for electrons from Si₀.₂₅Ge₀.₇₅ into amorphous SiO₂, as a mean over its interfaces, is 0.81 eV (26%) under one laboratory's measurement. On SiO₂ on relaxed Si₀.₂₅Ge₀.₇₅(001): The alloy's order has two planes of pure Ge and two of half Ge in turn, which a trend with depth will follow."}], "members": [{"member": "25%: a dangling bond on Ge, backed by three Si, with Si₀.₇₅Ge₀.₂₅", "note": "In HSE06 these two charges are never the lowest together.", "HSE06": 1.6, "HISS": 1.79, "TASK": 1.19, "r²SCAN": 1.21}, {"member": "50%: a dangling bond on Ge, backed by two Si and one Ge, with Si₀.₅Ge₀.₅", "HSE06": 0.94, "HISS": 1.08, "TASK": 0.52, "r²SCAN": 0.59}, {"member": "75%: a dangling bond on Ge, backed by two Ge and one Si, with Si₀.₂₅Ge₀.₇₅", "note": "With the passivant: In HSE06's charge −1 the unpaired carrier is diffuse, with 54% of its spin near the defect and at most 13% on any atom, and the level 0/−1 lies near or past a band edge. So that may be a shallow state which this small cell confines, and whose depth it can't give.", "HSE06": 0.96, "HISS": 1.27, "TASK": 0.94}], "agreement": {"margin": 0.05, "HISS against HSE06": {"on_each_member's_sign": {"agree": 3, "disagree": 0}, "on_each_pair's_order": {"agree": 2, "disagree": 0, "too_close_to_tell": 1}, "mean_difference": 0.213, "mean_absolute_difference_as_percent_of_the_mean_size": 18.3, "mean_absolute_difference_in_changes_between_members_as_percent_of_their_mean_size": 25.8}, "TASK against HSE06": {"on_each_member's_sign": {"agree": 3, "disagree": 0}, "on_each_pair's_order": {"agree": 2, "disagree": 0, "too_close_to_tell": 1}, "mean_difference": -0.283, "mean_absolute_difference_as_percent_of_the_mean_size": 24.3, "mean_absolute_difference_in_changes_between_members_as_percent_of_their_mean_size": 60.6}, "r²SCAN against HSE06": {"on_each_member's_sign": {"agree": 2, "disagree": 0}, "on_each_pair's_order": {"agree": 1, "disagree": 0}, "mean_difference": -0.37, "mean_absolute_difference_as_percent_of_the_mean_size": 29.1, "mean_absolute_difference_in_changes_between_members_as_percent_of_their_mean_size": 6.1}}}, {"quantity": "the level −1/−2 with the passivant, in eV over the valence edge of the material that each member names", "methods_and_checks": [{"for": ["25%: a dangling bond on Ge, backed by three Si, with Si₀.₇₅Ge₀.₂₅"], "about": "Plane-wave PAW DFT, with waves that fade out about a cutoff of 510 eV and end at 561, the one k-point (¼, ¼, ¼) and 0.01 eV of Gaussian smearing. The meta-GGA r²SCAN and the screened hybrid HSE06 each relaxed all the atoms, at a fixed lattice. The learned potential PET-MAD proposed the forms. Each defect is in its lowest held charge, and a group such as OH is whole unless a note says otherwise. A layer's band edges are calculated apart, in the same functional on a k-mesh, and lined up by the potential at its inner atoms. They are the bulk material's, and lack a thin layer's confinement, though a monolayer's are those of the lone sheet. A crystal's have r²SCAN's shift from spin–orbit coupling, which nothing else has, and a glass's lie in the tails of its bands. Against 10 measured activation energies of H₂'s reaction with dangling bonds and of the H's loss, with zero-point terms, HSE06 was 0.35 eV off on average (16% of their size). That missed our marks, but beat predicting no change between like cases. The others' mean misses were: HISS 0.36 eV (17%), r²SCAN 0.39 eV (18%). At the Si and Ge of a channel, its barriers counted from H₂ in the gas were on average 0.33 eV too low (21%), and its energies to free an H atom 0.48 eV too high (18%). Some of the measured barriers count from H₂ dissolved in the oxide, which could move that first error by 0.1 eV (6%) either way. Those are all in Si, SiGe, SiC or SiO₂, and no other material's, passivant's or step's energy was checked. r²SCAN's anharmonic X–H stretches were on average 2.6% from 12 measured ones, some of them on free surfaces. That failed our check, as it did no better between like cases than predicting no change. Against 10 measured levels of dangling bonds at Si and SiC under SiO₂, HSE06 was 0.58 eV off on average (28% of the gap). That failed our check, as it did no better between like cases than predicting no change. On Si its +1/0 levels were on average 0.31 eV too low (28%), and its 0/−1 levels 0.13 eV too high (12%). On SiC those of a C adatom over a second-layer C, which may not be the measured centre, were 2.01 eV too high (62%). Against 46 measured levels of main-group defects in bulk crystals, placed in the middle of such stacks' channels, HSE06 gave a value for 43, and was 0.13 eV off on average (7% of the gap). That missed our marks, but beat predicting no change between like cases. Against 24 measured levels of transition metals placed likewise, HSE06 was 0.18 eV off on average (13% of the gap). That passed our check. Against 9 measured levels in insulators, which are less surely assigned, HSE06 gave a value for 7, and was 0.54 eV off on average (8% of the insulator's calculated gap), mostly too low. That missed our marks, but beat predicting no change between like cases. Against 36 measured valence offsets at insulators, HSE06 was 0.73 eV off on average (36% of their size), mostly too low. That missed our marks, but beat predicting no change between like cases. HSE06's isotropic hyperfine couplings were a median of 22% from 9 measured ones. That missed our marks, but beat predicting no change between like cases. On SiO₂ on relaxed Si₀.₇₅Ge₀.₂₅(001): The alloy's order has two planes of pure Si and two of half Ge in turn, which a trend with depth will follow."}, {"for": ["50%: a dangling bond on Ge, backed by two Si and one Ge, with Si₀.₅Ge₀.₅"], "about": "Plane-wave PAW DFT, with waves that fade out about a cutoff of 510 eV and end at 561, the one k-point (¼, ¼, ¼) and 0.01 eV of Gaussian smearing. The meta-GGA r²SCAN and the screened hybrid HSE06 each relaxed all the atoms, at a fixed lattice. The learned potential PET-MAD proposed the forms. Each defect is in its lowest held charge, and a group such as OH is whole unless a note says otherwise. A layer's band edges are calculated apart, in the same functional on a k-mesh, and lined up by the potential at its inner atoms. They are the bulk material's, and lack a thin layer's confinement, though a monolayer's are those of the lone sheet. A crystal's have r²SCAN's shift from spin–orbit coupling, which nothing else has, and a glass's lie in the tails of its bands. Against 10 measured activation energies of H₂'s reaction with dangling bonds and of the H's loss, with zero-point terms, HSE06 was 0.35 eV off on average (16% of their size). That missed our marks, but beat predicting no change between like cases. The others' mean misses were: HISS 0.36 eV (17%), r²SCAN 0.39 eV (18%). At the Si and Ge of a channel, its barriers counted from H₂ in the gas were on average 0.33 eV too low (21%), and its energies to free an H atom 0.48 eV too high (18%). Some of the measured barriers count from H₂ dissolved in the oxide, which could move that first error by 0.1 eV (6%) either way. Those are all in Si, SiGe, SiC or SiO₂, and no other material's, passivant's or step's energy was checked. r²SCAN's anharmonic X–H stretches were on average 2.6% from 12 measured ones, some of them on free surfaces. That failed our check, as it did no better between like cases than predicting no change. Against 10 measured levels of dangling bonds at Si and SiC under SiO₂, HSE06 was 0.58 eV off on average (28% of the gap). That failed our check, as it did no better between like cases than predicting no change. On Si its +1/0 levels were on average 0.31 eV too low (28%), and its 0/−1 levels 0.13 eV too high (12%). On SiC those of a C adatom over a second-layer C, which may not be the measured centre, were 2.01 eV too high (62%). Against 46 measured levels of main-group defects in bulk crystals, placed in the middle of such stacks' channels, HSE06 gave a value for 43, and was 0.13 eV off on average (7% of the gap). That missed our marks, but beat predicting no change between like cases. Against 24 measured levels of transition metals placed likewise, HSE06 was 0.18 eV off on average (13% of the gap). That passed our check. Against 9 measured levels in insulators, which are less surely assigned, HSE06 gave a value for 7, and was 0.54 eV off on average (8% of the insulator's calculated gap), mostly too low. That missed our marks, but beat predicting no change between like cases. Against 36 measured valence offsets at insulators, HSE06 was 0.73 eV off on average (36% of their size), mostly too low. That missed our marks, but beat predicting no change between like cases. HSE06's isotropic hyperfine couplings were a median of 22% from 9 measured ones. That missed our marks, but beat predicting no change between like cases. For SiO₂ on relaxed Si₀.₅Ge₀.₅(001), the HSE06 barrier for electrons from Si₀.₅Ge₀.₅ into amorphous SiO₂, as a mean over its interfaces, is 0.82 eV (27%) under one laboratory's measurement. "}, {"for": ["75%: a dangling bond on Ge, backed by two Ge and one Si, with Si₀.₂₅Ge₀.₇₅"], "about": "Plane-wave PAW DFT, with waves that fade out about a cutoff of 510 eV and end at 561, the one k-point (¼, ¼, ¼) and 0.01 eV of Gaussian smearing. The meta-GGA r²SCAN and the screened hybrid HSE06 each relaxed all the atoms, at a fixed lattice. The learned potential PET-MAD proposed the forms. Each defect is in its lowest held charge, and a group such as OH is whole unless a note says otherwise. A layer's band edges are calculated apart, in the same functional on a k-mesh, and lined up by the potential at its inner atoms. They are the bulk material's, and lack a thin layer's confinement, though a monolayer's are those of the lone sheet. A crystal's have r²SCAN's shift from spin–orbit coupling, which nothing else has, and a glass's lie in the tails of its bands. Against 10 measured activation energies of H₂'s reaction with dangling bonds and of the H's loss, with zero-point terms, HSE06 was 0.35 eV off on average (16% of their size). That missed our marks, but beat predicting no change between like cases. The others' mean misses were: HISS 0.36 eV (17%), r²SCAN 0.39 eV (18%). At the Si and Ge of a channel, its barriers counted from H₂ in the gas were on average 0.33 eV too low (21%), and its energies to free an H atom 0.48 eV too high (18%). Some of the measured barriers count from H₂ dissolved in the oxide, which could move that first error by 0.1 eV (6%) either way. Those are all in Si, SiGe, SiC or SiO₂, and no other material's, passivant's or step's energy was checked. r²SCAN's anharmonic X–H stretches were on average 2.6% from 12 measured ones, some of them on free surfaces. That failed our check, as it did no better between like cases than predicting no change. Against 10 measured levels of dangling bonds at Si and SiC under SiO₂, HSE06 was 0.58 eV off on average (28% of the gap). That failed our check, as it did no better between like cases than predicting no change. On Si its +1/0 levels were on average 0.31 eV too low (28%), and its 0/−1 levels 0.13 eV too high (12%). On SiC those of a C adatom over a second-layer C, which may not be the measured centre, were 2.01 eV too high (62%). Against 46 measured levels of main-group defects in bulk crystals, placed in the middle of such stacks' channels, HSE06 gave a value for 43, and was 0.13 eV off on average (7% of the gap). That missed our marks, but beat predicting no change between like cases. Against 24 measured levels of transition metals placed likewise, HSE06 was 0.18 eV off on average (13% of the gap). That passed our check. Against 9 measured levels in insulators, which are less surely assigned, HSE06 gave a value for 7, and was 0.54 eV off on average (8% of the insulator's calculated gap), mostly too low. That missed our marks, but beat predicting no change between like cases. Against 36 measured valence offsets at insulators, HSE06 was 0.73 eV off on average (36% of their size), mostly too low. That missed our marks, but beat predicting no change between like cases. HSE06's isotropic hyperfine couplings were a median of 22% from 9 measured ones. That missed our marks, but beat predicting no change between like cases. For SiO₂ on relaxed Si₀.₂₅Ge₀.₇₅(001), the HSE06 barrier for electrons from Si₀.₂₅Ge₀.₇₅ into amorphous SiO₂, as a mean over its interfaces, is 0.81 eV (26%) under one laboratory's measurement. On SiO₂ on relaxed Si₀.₂₅Ge₀.₇₅(001): The alloy's order has two planes of pure Ge and two of half Ge in turn, which a trend with depth will follow."}], "members": [{"member": "25%: a dangling bond on Ge, backed by three Si, with Si₀.₇₅Ge₀.₂₅", "note": "In HSE06 these two charges are never the lowest together.", "HSE06": 1.24, "HISS": 1.57, "TASK": 1.09, "r²SCAN": 0.93}, {"member": "50%: a dangling bond on Ge, backed by two Si and one Ge, with Si₀.₅Ge₀.₅", "HSE06": 0.96, "HISS": 1.26, "TASK": 0.82, "r²SCAN": 0.71}, {"member": "75%: a dangling bond on Ge, backed by two Ge and one Si, with Si₀.₂₅Ge₀.₇₅", "note": "With the passivant: In HSE06's charge −1 the unpaired carrier is diffuse, with 54% of its spin near the defect and at most 13% on any atom, and the level 0/−1 lies near or past a band edge. So that may be a shallow state which this small cell confines, and whose depth it can't give.", "HSE06": 1.09, "HISS": 1.24, "TASK": 0.56}], "agreement": {"margin": 0.05, "HISS against HSE06": {"on_each_member's_sign": {"agree": 3, "disagree": 0}, "on_each_pair's_order": {"agree": 2, "disagree": 0, "too_close_to_tell": 1}, "mean_difference": 0.26, "mean_absolute_difference_as_percent_of_the_mean_size": 23.7, "mean_absolute_difference_in_changes_between_members_as_percent_of_their_mean_size": 64.3}, "TASK against HSE06": {"on_each_member's_sign": {"agree": 3, "disagree": 0}, "on_each_pair's_order": {"agree": 2, "disagree": 1}, "mean_difference": -0.273, "mean_absolute_difference_as_percent_of_the_mean_size": 24.9, "mean_absolute_difference_in_changes_between_members_as_percent_of_their_mean_size": 139.3}, "r²SCAN against HSE06": {"on_each_member's_sign": {"agree": 2, "disagree": 0}, "on_each_pair's_order": {"agree": 1, "disagree": 0}, "mean_difference": -0.28, "mean_absolute_difference_as_percent_of_the_mean_size": 25.5, "mean_absolute_difference_in_changes_between_members_as_percent_of_their_mean_size": 21.4}}}]}